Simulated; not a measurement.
{"formula": "GeP2", "space_group": "Pbam", "property": "spin–orbit splittings at the band edges", "method": {"name": "r²SCAN with spin–orbit coupling", "program": "dft", "known_error": "In our tests on 11 semiconductors with no atom heavier than tellurium, r²SCAN's split-off energies were typically 5% under the measured ones (in Carrier and Wei, arXiv:cond-mat/0403409), while its gaps are usually too narrow, and its spin splittings have had only one test against measurement (Sakano et al., arXiv:1205.3005)."}, "notes": ["The bands, and so the gap, were made self-consistent with spin–orbit coupling, with no atom moved.", "The crystal has an inversion, which with time reversal keeps every level twofold, so no band's spins are split.", "Coordinates of k are in the reciprocal axes of the conventional cell.", "The remaining notes are on the crystal's structure and ground state.", "The gap in r²SCAN+rVV10 is typically 20 to 30% too narrow, by our tests."], "caution": "The crystal's structure or ground state is in some doubt; see the notes after the results.", "structure": {"cell": {"a": 10.056, "b": 14.477, "c": 3.504}, "sites": [["Ge", "4g", 0.0849, 0.1429, 0], ["Ge", "4h", 0.1978, 0.7686, 0.5], ["P", "4g", 0.1561, 0.2957, 0], ["P", "4g", 0.2242, 0.5486, 0], ["P", "4h", 0.0542, 0.8959, 0.5], ["P", "4h", 0.1123, 0.6121, 0.5]], "relaxed_in": "r²SCAN+rVV10", "starting_structure": "a guess, made by putting other elements into another crystal's structure, and relaxing or resizing it with learned potentials"}, "values": {"r²SCAN_gap_without_the_coupling_eV": 1.2, "r²SCAN_gap_with_the_coupling_eV": 1.21, "valence_top_at": "zone-boundary point k = (0.5, 0, 0)", "conduction_bottom_at": "near k = (0.42, 0, 0)", "valence_spin_splitting_meV": 0, "valence_spin_splitting_coefficient_α_eV_Å": 0, "conduction_spin_splitting_meV": 0, "conduction_spin_splitting_coefficient_α_eV_Å": 0}, "ground_state": {"method": "r²SCAN+rVV10", "program": "dft", "energy_above_hull_meV_per_atom": 3, "magnetic_order": "none"}, "notes_on_the_results": {"notes": ["Without the coupling, neither edge is a threefold level that lies clear of the other bands, so no split-off energy is given.", "The remaining notes are on the crystal's structure and ground state.", "Learned potentials relaxed some other structures of this formula and put them higher, and DFT didn't calculate them, so one may still be lower."]}, "run_times": {"this_property": ["r²SCAN single point (24 atoms, 20 k-points): 12 s on 4 vCPUs (AMD EPYC).", "r²SCAN single point (24 atoms, 84 k-points): 12 s on 16 vCPUs (AMD EPYC).", "r²SCAN single point with band energies, 2 runs (24 atoms, 20 k-points): 8 s (bands at 14 k-points) and 15 s (bands at 43 k-points) on 16 vCPUs (AMD EPYC).", "r²SCAN single point with band energies, 2 runs (24 atoms, 20 k-points): 14 s (bands at 7 k-points) and 17 s (bands at 12 k-points) on 4 vCPUs (AMD EPYC).", "r²SCAN+SOC single point with band energies (24 atoms, 20 k-points, with a search for the band edges over many further k-points): 22 s on 16 vCPUs (AMD EPYC).", "Together these used 18 vCPU-minutes."]}}